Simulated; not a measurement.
{"series": "Ions by the loss of NEt2 from Si(NEt2)(OMe)ₙ, in the gas", "what_changes": "the number of OMe ligands, n", "about": "These values are gathered from the members' own records, and the series may have further members that aren't given here. A pair of members is compared in the methods that have both. The methods disagree on it if two put it in opposite orders, each by more than any stated margin, and it's otherwise too close to tell if one is within that margin. Signs are counted likewise. A percentage is null where the mean size is within the margin. Agreement between methods doesn't show that they're right.", "quantities": [{"quantity": "the threshold at 0 K of dissociative attachment, with the electron on what is lost, in eV", "methods_and_checks": ["A threshold is the least energy that an electron has to bring for the parts at rest, with no barrier or resonance calculated, and a negative one means that the step gives out energy. Single points in PySCF, in a triple-zeta basis with diffuse functions (quadruple zeta for CCSD(T)), on ωB97X-D3(BJ) structures, with a shared spin–orbit shift and, unless the value is vertical, zero-point energy. A member may never have been made. Each ion has the lowest form that any start reached. Other isomers weren't searched for, and may lie lower. Thresholds of attachment aren't checked against measurements."], "members": [{"member": "e⁻ + Si(NEt2) → Si + NEt2⁻", "ωB97M-V": 3.22, "PBE0-D3(BJ)": 3.23, "r²SCAN-D4": 3.14, "B2GP-PLYP-D3(BJ)": 3.22, "CCSD(T)": 3.17}, {"member": "e⁻ + Si(NEt2)(OMe)2 → Si(OMe)2 + NEt2⁻", "ωB97M-V": 1.07, "PBE0-D3(BJ)": 1.35, "r²SCAN-D4": 1.35, "B2GP-PLYP-D3(BJ)": 1.27}, {"member": "e⁻ + Si(NEt2)(OMe)3 → Si(OMe)3 + NEt2⁻", "ωB97M-V": 3.77, "PBE0-D3(BJ)": 3.54, "r²SCAN-D4": 3.36, "B2GP-PLYP-D3(BJ)": 3.67}], "agreement": {"margin": 0.05, "all methods": {"on_each_member's_sign": {"agree": 3, "disagree": 0}, "on_each_pair's_order": {"agree": 3, "disagree": 0}}, "PBE0-D3(BJ) against ωB97M-V": {"on_each_member's_sign": {"agree": 3, "disagree": 0}, "on_each_pair's_order": {"agree": 3, "disagree": 0}, "mean_difference": 0.02, "mean_absolute_difference_as_percent_of_the_mean_size": 6.5, "mean_absolute_difference_in_changes_between_members_as_percent_of_their_mean_size": 18.9}, "r²SCAN-D4 against ωB97M-V": {"on_each_member's_sign": {"agree": 3, "disagree": 0}, "on_each_pair's_order": {"agree": 3, "disagree": 0}, "mean_difference": -0.07, "mean_absolute_difference_as_percent_of_the_mean_size": 9.6, "mean_absolute_difference_in_changes_between_members_as_percent_of_their_mean_size": 25.6}, "B2GP-PLYP-D3(BJ) against ωB97M-V": {"on_each_member's_sign": {"agree": 3, "disagree": 0}, "on_each_pair's_order": {"agree": 3, "disagree": 0}, "mean_difference": 0.0333, "mean_absolute_difference_as_percent_of_the_mean_size": 3.7, "mean_absolute_difference_in_changes_between_members_as_percent_of_their_mean_size": 11.1}}}, {"quantity": "the threshold at 0 K of dissociative ionisation, in eV", "methods_and_checks": ["A threshold is the least energy that an electron has to bring for the parts at rest, with no barrier or resonance calculated, and a negative one means that the step gives out energy. Single points in PySCF, in a triple-zeta basis with diffuse functions (quadruple zeta for CCSD(T)), on ωB97X-D3(BJ) structures, with a shared spin–orbit shift and, unless the value is vertical, zero-point energy. A member may never have been made. Each ion has the lowest form that any start reached. Other isomers weren't searched for, and may lie lower. The check that follows covers only the members that are marked as within it. On 16 measured thresholds of dissociative ionisation (of halomethanes, three hydrides and three carbonyls), ωB97M-V is off by a mean of 0.25 eV (2.1%), which passes the limit of 3% that was set beforehand, as do its trends."], "members": [{"member": "e⁻ + Si(NEt2) → Si⁺ + NEt2 + 2 e⁻", "ωB97M-V": 11.77, "PBE0-D3(BJ)": 12.0, "r²SCAN-D4": 12.03, "B2GP-PLYP-D3(BJ)": 11.89, "CCSD(T)": 12.02}, {"member": "e⁻ + Si(NEt2)(OMe)2 → Si(OMe)2⁺ + NEt2 + 2 e⁻", "ωB97M-V": 10.33, "PBE0-D3(BJ)": 10.35, "r²SCAN-D4": 10.23, "B2GP-PLYP-D3(BJ)": 10.36}, {"member": "e⁻ + Si(NEt2)(OMe)3 → Si(OMe)3⁺ + NEt2 + 2 e⁻", "ωB97M-V": 10.38, "PBE0-D3(BJ)": 10.29, "r²SCAN-D4": 10.17, "B2GP-PLYP-D3(BJ)": 10.32}], "agreement": {"margin": 0.05, "all methods": {"on_each_member's_sign": {"agree": 3, "disagree": 0}, "on_each_pair's_order": {"agree": 2, "disagree": 0, "too_close_to_tell": 1}}, "PBE0-D3(BJ) against ωB97M-V": {"on_each_member's_sign": {"agree": 3, "disagree": 0}, "on_each_pair's_order": {"agree": 2, "disagree": 0, "too_close_to_tell": 1}, "mean_difference": 0.0533, "mean_absolute_difference_as_percent_of_the_mean_size": 1.0, "mean_absolute_difference_in_changes_between_members_as_percent_of_their_mean_size": 22.2}, "r²SCAN-D4 against ωB97M-V": {"on_each_member's_sign": {"agree": 3, "disagree": 0}, "on_each_pair's_order": {"agree": 2, "disagree": 0, "too_close_to_tell": 1}, "mean_difference": -0.0167, "mean_absolute_difference_as_percent_of_the_mean_size": 1.8, "mean_absolute_difference_in_changes_between_members_as_percent_of_their_mean_size": 32.6}, "B2GP-PLYP-D3(BJ) against ωB97M-V": {"on_each_member's_sign": {"agree": 3, "disagree": 0}, "on_each_pair's_order": {"agree": 2, "disagree": 0, "too_close_to_tell": 1}, "mean_difference": 0.03, "mean_absolute_difference_as_percent_of_the_mean_size": 0.6, "mean_absolute_difference_in_changes_between_members_as_percent_of_their_mean_size": 12.5}}}, {"quantity": "the threshold at 0 K of dissociative attachment, with the electron on what remains, in eV", "methods_and_checks": ["A threshold is the least energy that an electron has to bring for the parts at rest, with no barrier or resonance calculated, and a negative one means that the step gives out energy. Single points in PySCF, in a triple-zeta basis with diffuse functions (quadruple zeta for CCSD(T)), on ωB97X-D3(BJ) structures, with a shared spin–orbit shift and, unless the value is vertical, zero-point energy. A member may never have been made. Each ion has the lowest form that any start reached. Other isomers weren't searched for, and may lie lower. Thresholds of attachment aren't checked against measurements."], "members": [{"member": "e⁻ + Si(NEt2) → Si⁻ + NEt2", "ωB97M-V": 2.6, "PBE0-D3(BJ)": 2.37, "r²SCAN-D4": 2.21, "B2GP-PLYP-D3(BJ)": 2.64, "CCSD(T)": 2.5}, {"member": "e⁻ + Si(NEt2)(OMe)3 → Si(OMe)3⁻ + NEt2", "ωB97M-V": 2.9, "PBE0-D3(BJ)": 2.82, "r²SCAN-D4": 2.73, "B2GP-PLYP-D3(BJ)": 3.04}], "agreement": {"margin": 0.05, "all methods": {"on_each_member's_sign": {"agree": 2, "disagree": 0}, "on_each_pair's_order": {"agree": 1, "disagree": 0}}, "PBE0-D3(BJ) against ωB97M-V": {"on_each_member's_sign": {"agree": 2, "disagree": 0}, "on_each_pair's_order": {"agree": 1, "disagree": 0}, "mean_difference": -0.155, "mean_absolute_difference_as_percent_of_the_mean_size": 5.6, "mean_absolute_difference_in_changes_between_members_as_percent_of_their_mean_size": 50.0}, "r²SCAN-D4 against ωB97M-V": {"on_each_member's_sign": {"agree": 2, "disagree": 0}, "on_each_pair's_order": {"agree": 1, "disagree": 0}, "mean_difference": -0.28, "mean_absolute_difference_as_percent_of_the_mean_size": 10.2, "mean_absolute_difference_in_changes_between_members_as_percent_of_their_mean_size": 73.3}, "B2GP-PLYP-D3(BJ) against ωB97M-V": {"on_each_member's_sign": {"agree": 2, "disagree": 0}, "on_each_pair's_order": {"agree": 1, "disagree": 0}, "mean_difference": 0.09, "mean_absolute_difference_as_percent_of_the_mean_size": 3.3, "mean_absolute_difference_in_changes_between_members_as_percent_of_their_mean_size": 33.3}}}]}